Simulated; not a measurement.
{"formula": "Cs3GaAs2", "space_group": "P2_1/c", "property": "Bader charges", "method": {"name": "r²SCAN+rVV10, with Bader's analysis of the density", "program": "our DFT code", "known_error": "In our tests on over 100 crystals, our DFT code's and VASP's mean charges of an element differed by 0.01 e in the median, and by about 0.3 e at most, in perchlorates, where our DFT code's match a calculation with all the electrons."}, "notes": ["Sites are numbered by element in the order of the structure's list, and are given only where an element's atoms differ by 0.05 e or more.", "A Bader charge is not an oxidation state: in a salt it's usually smaller, and in an alloy it also counts how the atoms share the space.", "Our own script averages the atoms' charges, and gives any maximum of the density on a bond between two like atoms of a non-metal or metalloid to those atoms.", "The remaining notes are on the crystal's structure and ground state.", "The gap in r²SCAN+rVV10 is typically 20 to 30% too narrow, by our tests."], "values": {"mean_charges_e": {"Cs": 0.71, "Ga": 0.45, "As": -1.28}, "charges_of_unlike_sites_e": {"As1": -1.2, "As2": -1.36, "As3": -1.37, "As4": -1.21}, "mean_basin_volumes_Å3": {"Cs": 41.0, "Ga": 20.7, "As": 45.2}}, "structure": {"cell": {"a": 11.248, "b": 8.791, "c": 19.309, "beta": 98.74}, "sites": [["Cs", "4e", 0.0789, 0.0425, 0.2441], ["Cs", "4e", 0.1561, 0.5188, 0.9694], ["Cs", "4e", 0.2608, 0.0837, 0.9246], ["Cs", "4e", 0.293, 0.1249, 0.6609], ["Cs", "4e", 0.3568, 0.7369, 0.2919], ["Cs", "4e", 0.3775, 0.5705, 0.613], ["Ga", "4e", 0.0476, 0.62, 0.5557], ["Ga", "4e", 0.4622, 0.0552, 0.4237], ["As", "4e", 0.0433, 0.1573, 0.0664], ["As", "4e", 0.1072, 0.6978, 0.1407], ["As", "4e", 0.3993, 0.141, 0.309], ["As", "4e", 0.491, 0.7064, 0.9691]], "relaxed_in": "r²SCAN+rVV10", "starting_structure": "a measured one from the Crystallography Open Database"}, "ground_state": {"method": "r²SCAN+rVV10", "program": "our DFT code", "energy_above_hull_meV_per_atom": 0, "magnetic_order": "none"}, "run_times": {"this_property": ["Our DFT code, r²SCAN+rVV10 single point with Bader charges (48 atoms, 24 k-points): 97 s on 16 vCPUs (Intel Xeon)."]}}